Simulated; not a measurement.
{"film": "amorphous In–Ga–Zn oxide (In:Ga:Zn = 2:1:1)", "defect": "one F in place of an O", "series": "F atoms in place of O in amorphous In–Ga–Zn oxide (In:Ga:Zn = 2:1:1), from site to site", "method": "Plane-wave PAW DFT in our DFT code, at the one k-point (¼, ¼, ¼) and at the film's own fixed lattice. r²SCAN found the structures, with the middle of a smooth cutoff at 330 eV in the searches and then at 540 eV. HSE06, DD-PBE0 and HISS are single points at those structures, at 510 eV. DD-PBE0 has 1/ε∞ = 0.267 of exact exchange, by the film's calculated ε∞, and HISS is a double range-separated hybrid. An even number of electrons was relaxed without spin, and then tested for a lower magnetic state in r²SCAN, but not in the hybrids. \"HSE06, relaxed\" is no single point, but has each structure converged again in HSE06. At each charge DFT relaxed starting structures about the site. Where a first round of those gave a form of the wanted sort, with an even number of electrons, a learned potential proposed more. The lowest form of that sort was taken, which needn't be the lowest in the cell. Where hops were searched, it then settled, step by step, into any lower minimum that it reaches with its charge kept, either over less than 0.2 eV or, if that minimum is no hop away, by a way no higher than its lowest hop. The film wasn't annealed about it. At +1 it's the ion F⁻ at the chosen O's site, or within 2.5 Å of it. At −1, r²SCAN searched for a form that traps two further electrons on metals, of which one lies within 4.2 Å of that site or of the ion. Where there is none, or the level (+1/−1) lies over the conduction edge, it's a shallow donor as far as this search shows, and any such trap is at most metastable. Its starts had the ion at or beside its site, so that form and level are for an ion that has had no time to diffuse away. Parting into a neutral vacancy and a distant ion is often lower, and is estimated apart, where both were calculated. That adds the vacancy's formation energy to that of the added ion that is its cell's lowest in r²SCAN, with no interaction or barrier. Charge 0 wasn't searched, since all three traps of one electron that we tested gave it to the band in a larger cell. A formation energy has the Fermi level at the same method's conduction edge, counts F from ½F₂ and O from ½O₂ at rest, and has Kumagai and Oba's correction for a charge's images. A level (q/q′) is the Fermi level at which those charges' lowest forms tie. Unless they say otherwise, levels are counted from the same method's conduction edge in the perfect cell, with its atoms at rest, so a positive one is in the band. The valence edge is that cell's highest filled level, and a level under it means that the holes would rather be in the band. Two charges' forms may lie at different places, and what is calculated from both then includes the energy of that move. The edges are from a 2×2×2 mesh through Γ. Electrons that spread over more than a quarter of the atoms are the band's, and give no value. Atoms' charges and spins, lengths and harmonic wavenumbers are r²SCAN's, the last with all but the defect's own atoms held. A free energy adds the ideal gases, those atoms' modes and an O₂'s spin states, less the chosen O's three modes for each O of the film that those atoms include or replace, and no other change in the film's vibrations or edges. To see whether the glass itself had relaxed, each of r²SCAN's forms was undone and relaxed, which can miss a gain. A form one hop away wasn't, and may include one. It's the end of a hop that was recorded, and others may end lower. In, Ga and Zn count as bonded to O, F or N within 2.65, 2.35 and 2.5 Å, and to Cl within 0.35 more. Two anions are bonded within 2.1 Å, or 2.3 with Cl. A metal's count of O leaves out an added O₂. Its bond to O is broken or made if it passes that length by 0.15 Å on both sides. Coordinates are in Å from the middle of the defect's anions, or from the O that has most of a lone hole, as are a form's distances to the chosen site and to other forms. The film's change leaves out any atom that is added or taken out, with its bonds.", "film's_making": "The film is modelled by 8 cubic, periodic and stoichiometric cells of 171 atoms, with no surface and no hydrogen of their own. A learned potential cooled each from a melt, at 10 K/ps from 1,900 to 700 K, at no pressure. r²SCAN relaxed the cells to zero pressure, though a cube keeps a shear stress of about 1 GPa, and aged them: it put a vacancy (neutral, and +2) or a proton at each O, or a hydride beside each metal atom, relaxed, undid that and relaxed again, and kept any form that was over 0.04 eV lower with no O–O or metal–metal bond. A wider search can still find lower ones. A sputtered or ALD film isn't made so, and its structure may differ.", "known_errors": "At 30 sites of ten such defects in three compositions, r²SCAN's search was repeated with up to twice the starts and other random shakes. Of their 55 forms, 51 kept their energy within 0.05 eV. The other four differed by 0.3 to 0.5 eV (20 to 35% of r²SCAN's mean gap), two each way, so a search can miss a lower form. The two that fell were among the five traps beside F or Cl, so the level (+1/−1) may well be too high, there by 0.15 eV. In cells four times as large, relaxed again in r²SCAN at the lower cutoff and with no new search, 55 formation energies moved by 0.13 eV, and 39 levels by 0.12 (root mean squares; both about 9% of that gap). Those of charged added O, of two holes and of two trapped electrons moved by up to 0.5. At the same structures, 16 r²SCAN levels differed in VASP by 0.04 eV, and 47 formation energies by 0.08 (root mean squares; 3 and 6% of that gap). From each method's conduction edge, 27 two-electron levels of added O, and of N, F or Cl in an O's place, lay on average 0.60 eV higher in r²SCAN than in the RPA with G₀W₀'s edge, and 0.42 higher in HSE06 (20 and 14% of G₀W₀'s gap). DD-PBE0's and HISS's differed from the RPA's by 2 and 4% of it (root mean squares).", "lab_check": "No energy or level of this defect in an amorphous film was compared with a measurement, so those and their trends with composition are unchecked. In crystals, the enthalpies of making ZnF₂ and GaF₃ from their metals' oxides and F₂, with O₂ given off, were compared with measured ones, at 298 K and with r²SCAN's harmonic modes. HSE06's were 2.5% off (0.05 eV for each F; a root mean square), within our bar of 0.2 eV, r²SCAN's and DD-PBE0's 3%, and HISS's 6%. In crystalline In₂O₃ and ZnO, r²SCAN's search found no form that traps further electrons. That agrees with measured films of In₂O₃ and (Mg,Zn)O, in which F is a shallow donor, though most of their F gives no carrier. HSE06's gap of amorphous InGaZnO₄ is 21% under measured ones, and DD-PBE0's and HISS's are 8 to 9% over.", "cell": {"atoms": "In36 Ga18 Zn18 O99", "side_Å": 13.07, "film's_density_g/cm³": 6.1}, "site": "cell 1, site 74 (In2Zn2), an O that was chosen at random, apart from its cell's others", "that_O_in_the_perfect_film": {"its_metals_(and_how_many_O_each_has)": "Zn at 1.91 Å (4 O), Zn at 1.95 Å (4 O), In at 2.18 Å (6 O), In at 2.28 Å (5 O)", "Bader_charge_e": -1.27, "electron's_potential_energy_over_the_mean_at_O_eV": -0.07, "atoms_within_3.5_Å_of_it_xyz": "O 0.00 0.00 0.00; Zn -0.79 -1.69 0.39; Zn 0.05 0.83 1.77; In 1.31 0.04 -1.75; In -1.78 0.74 -1.21; O -1.78 -1.43 -1.43; O -0.17 1.57 -2.26; O -2.63 1.35 0.59; O 1.96 1.31 1.94; O 2.51 1.59 -0.86; O -0.10 -0.66 3.13; O -2.38 -1.59 1.53; O 2.14 -1.98 -1.52; Ga 2.20 2.61 0.64"}, "cell's_gap_eV": {"r²SCAN": 1.39, "HSE06": 2.46, "DD-PBE0": 3.31, "HISS": 3.38, "HSE06, relaxed": 2.52}, "calculated_static_permittivity_in_the_correction": 13.8, "charges": [{"charge": "+1", "starting_structures": "24", "it_is": "a fluoride ion", "its_anions": [{"atom": "F", "its_metals_(and_how_many_O_each_has)": "Zn at 1.97 Å (3 O), Zn at 2.09 Å (3 O), In at 2.31 Å (5 O)", "Bader_charge_e": -0.79}], "from_the_chosen_site_Å": 0.28, "film's_change": {"furthest_move": "O by 0.26 Å", "bonds_made": "1 In–O"}, "atoms_within_3.5_Å_xyz": "F 0.00 0.00 0.00; Zn -1.09 -1.63 0.26; Zn -0.20 1.03 1.80; In 1.13 0.20 -2.00; O -1.89 -1.20 -1.53; In -2.19 0.95 -1.43; O 1.70 1.43 1.77; O -0.43 1.69 -2.27; O -2.60 1.41 0.55; O 2.29 1.69 -1.01; O -0.29 -0.51 3.04; O 1.89 -1.81 -1.67; O -2.57 -1.39 1.44; O 2.59 -1.40 1.56; Ga 1.98 2.75 0.49", "its_own_atoms'_wavenumbers_cm⁻¹": [373, 295, 171], "formation_energy_eV": {"r²SCAN": -1.08, "HSE06": -0.93, "DD-PBE0": -0.57, "HISS": -0.62, "HSE06, relaxed": -0.89}, "of_which_the_images'_correction_in_r²SCAN_eV": 0.11, "to_add_for_a_free_energy_eV": {"against": "1 bar of F₂ and 0.2 bar of O₂", "400 °C": -0.13}}, {"charge": "−1", "starting_structures": "53, of which 32 shared their charge with a band, or had no bond to hold it", "it_is": "a fluoride ion, with two electrons trapped near it", "its_anions": [{"atom": "F", "its_metals_(and_how_many_O_each_has)": "Zn at 1.99 Å (3 O), Zn at 2.12 Å (3 O), In at 2.30 Å (4 O)", "Bader_charge_e": -0.81}], "trapped_electrons": {"of_the_highest_filled_level": "In with 4 O has 22% (and gains 0.74 e), Zn with 3 O has 10% (and gains 0.14 e)", "closest_of_those_metals": "In–Zn at 2.62 Å, against 3.40 in the perfect film"}, "from_the_chosen_site_Å": 0.48, "film's_change": {"furthest_move": "In by 1.82 Å", "move_over_0.5_Å": "1 In and 9 O", "bonds_broken": "5 In–O and 1 Ga–O", "bonds_made": "3 In–O and 2 Ga–O"}, "atoms_within_3.5_Å_xyz": "F 0.00 0.00 0.00; Zn 0.45 0.69 1.81; Zn -0.70 -1.98 0.26; In -1.70 0.51 -1.46; O 0.04 1.22 -2.39; O -1.63 -1.62 -1.56; In 1.61 -0.26 -2.25; O -2.64 1.17 0.24; O 2.74 0.75 -0.68; O 0.35 -0.93 2.90; O -2.25 -1.67 1.34; O 2.30 1.23 1.81; O -0.77 2.00 2.39; In 1.70 -2.81 -0.39; Ga 2.44 2.40 0.26; O 0.91 3.36 0.11", "its_own_atoms'_wavenumbers_cm⁻¹": [363, 249, 198], "trapped_electrons'_Kohn–Sham_level_from_the_conduction_edge_eV": {"r²SCAN": 0.07, "HSE06": -0.35, "DD-PBE0": -1.08, "HISS": -0.68, "HSE06, relaxed": -0.61}, "formation_energy_eV": {"r²SCAN": 1.43, "HSE06": 1.3, "DD-PBE0": 0.96, "HISS": 1.08, "HSE06, relaxed": 1.25}, "of_which_the_images'_correction_in_r²SCAN_eV": 0.08, "to_add_for_a_free_energy_eV": {"against": "1 bar of F₂ and 0.2 bar of O₂"}}], "between_the_charges'_forms_in_r²SCAN_Å": {"+1 and −1": 0.6}, "levels_from_the_conduction_edge_eV": {"(+1/−1)": {"r²SCAN": 1.25, "HSE06": 1.11, "DD-PBE0": 0.76, "HISS": 0.85, "HSE06, relaxed": 1.07}}, "stablest_of_these_charges_at_the_conduction_edge,_before_any_hop": {"r²SCAN": "+1", "HSE06": "+1", "DD-PBE0": "+1", "HISS": "+1", "HSE06, relaxed": "+1"}, "those_methods_agree_on_it": true, "formation_energy_of_this_site's_bare_vacancy,_before_any_settling_elsewhere,_by_charge_eV": {"+2": {"r²SCAN": 3.51, "HSE06": 3.62, "DD-PBE0": 4.38, "HISS": 4.57, "HSE06, relaxed": 3.68}, "0": {"r²SCAN": 3.97, "HSE06": 3.84, "DD-PBE0": 3.91, "HISS": 4.46, "HSE06, relaxed": 3.83}}, "energy_of_filling_it_from_½F₂,_with_electrons_at_the_conduction_edge_eV": {"from charge 0 to +1": {"r²SCAN": -5.05, "HSE06": -4.77, "DD-PBE0": -4.48, "HISS": -5.08, "HSE06, relaxed": -4.72}, "from charge +2 to +1": {"r²SCAN": -4.6, "HSE06": -4.55, "DD-PBE0": -4.95, "HISS": -5.19, "HSE06, relaxed": -4.57}}, "if_it_parts_into_that_vacancy_and_a_distant_ion": {"added_ions_compared_in_this_cell": 2, "formation_energy_of_the_lowest_at_−1_eV": {"r²SCAN": -3.2, "HSE06": -3.11, "DD-PBE0": -3.52, "HISS": -3.77, "HSE06, relaxed": -3.13}, "its_sum_with_the_neutral_vacancy's_eV": {"r²SCAN": 0.77, "HSE06": 0.73, "DD-PBE0": 0.39, "HISS": 0.69, "HSE06, relaxed": 0.7}, "that_sum_over_the_searched_form_at_−1_eV": {"r²SCAN": -0.66, "HSE06": -0.57, "DD-PBE0": -0.57, "HISS": -0.39, "HSE06, relaxed": -0.55}, "level_(+1/−1)_with_that_sum,_from_the_conduction_edge_eV": {"r²SCAN": 0.93, "HSE06": 0.83, "DD-PBE0": 0.48, "HISS": 0.65, "HSE06, relaxed": 0.8}}, "notes": ["At charge −1, in r²SCAN, the highest filled level lies over the conduction edge or within 0.3 eV of it, so in a larger cell the band may take its electrons.", "At charge −1, the film doesn't go back once the defect is undone, but in r²SCAN stays 1.28 eV over where it began.", "In r²SCAN, HSE06, DD-PBE0, HISS and relaxed HSE06 it's a shallow donor here, unless the ion can leave its site behind, and this form at −1 is at most metastable."], "note_on_the_runs": "A run of rough relaxations has up to four, with the time of all and the steps of the longest.", "run_times": ["rough r²SCAN relaxations of a search, in our DFT code, 32 runs (171 atoms): 60 to 2,324 s each on 4 vCPUs (AMD EPYC, Intel Xeon).", "relaxations with a learned potential, and not DFT (171 atoms): 6 s on one shared H100.", "r²SCAN relaxation and single point, in our DFT code, 3 runs (171 atoms): 248 to 405 s each on 8 vCPUs (AMD EPYC).", "single points in HSE06, DD-PBE0, HISS, with the search for lower states, in our DFT code, 2 runs (171 atoms): 45 to 48 s each on one H100.", "HSE06 relaxation and single point, in our DFT code, 2 runs (171 atoms): 25 s each on one H100.", "r²SCAN force constants by finite differences, in our DFT code, 3 runs (171 atoms): 226 to 600 s each on 8 vCPUs (AMD EPYC, Intel Xeon).", "the molecule F₂ in each method, with its modes, in our DFT code (2 atoms): 270 s on 8 vCPUs (AMD EPYC).", "the molecule O₂ in each method, in our DFT code (2 atoms): 291 s on 8 vCPUs (AMD EPYC).", "rough r²SCAN relaxations of a search, in our DFT code (171 atoms): 64 s on 8 vCPUs (AMD EPYC).", "r²SCAN relaxation and single point, in our DFT code (171 atoms): 13 s on one H200.", "single points in HSE06, DD-PBE0, HISS, with the search for lower states, in our DFT code (171 atoms): 39 s on one H200.", "HSE06 relaxation and single point, in our DFT code (171 atoms): 28 s on one H200.", "single points in r²SCAN, HSE06, DD-PBE0, HISS, with the search for lower states, in our DFT code (171 atoms): 138 s on one H200.", "single points in HSE06, with the search for lower states, in our DFT code (171 atoms): 36 s on one H200."]}